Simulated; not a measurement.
{"formula": "Rb2LiDyBr6", "space_group": "Fm-3m", "property": "lattice thermal conductivity", "of": {"temperature_K": 300}, "method": {"name": "harmonic phonons by finite displacements in r²SCAN+rVV10", "program": "Our DFT code for the forces and phonopy 4.13 for the interpolation, with our own scripts for the force constants and sums", "known_error": "In our tests of r²SCAN, 11 of 136 crystals with a measured structure had an imaginary mode, and in 7 crystals whose lowest mode was at 20i to 73i cm⁻¹, VASP's lay within 9 cm⁻¹ of it."}, "notes": ["Our tests of these vibrations against measurement had no crystal with a partly filled 4f shell in the core.", "The remaining notes are on the crystal's structure and ground state.", "Dy is calculated as trivalent, with its 4f electrons held in the core, so their moment and levels are left out. Its PAW file is pslibrary's, regenerated with an added f projector that was set by agreement with VASP.", "The gap in r²SCAN+rVV10 is usually too narrow, but the 4f levels that are left out, above all Pr's and Tb's, can really lie inside a wide gap, and make the real one narrower still."], "caution": "Some of these results are doubtful; see the notes after them.", "values": {"conductivity_W_per_m_K": null}, "structure": {"cell": {"a": 10.848}, "sites": [["Rb", "8c", 0.25, 0.25, 0.25], ["Li", "4a", 0, 0, 0], ["Dy", "4b", 0.5, 0.5, 0.5], ["Br", "24e", 0.246, 0, 0]], "relaxed_in": "r²SCAN+rVV10", "starting_structure": "a measured one from the Crystallography Open Database"}, "ground_state": {"method": "r²SCAN+rVV10", "program": "our DFT code", "energy_above_hull_meV_per_atom": 11, "magnetic_order_without_4f_moments": "none"}, "notes_on_the_results": {"notes": ["No conductivity was calculated, since the Boltzmann equation needs every phonon to be real.", "There are imaginary modes at 3 of the 6 wavevectors that were calculated. The lowest calculated mode is 30i cm⁻¹ at Γ. It has 100% of its kinetic energy on Br. Br moves furthest. So the crystal would distort at 0 K, unless zero-point motion prevents it. Heat can make such a structure stable, which harmonic phonons can't show.", "The remaining notes are on the crystal's structure and ground state.", "The crystal's relaxation began in space group I4/mmm with 10 atoms in the primitive cell, and ended within 0.03 Å of the higher symmetry of space group Fm-3m."]}, "run_times": {"this_property": ["Our DFT code, r²SCAN+rVV10 single point, 5 runs (10 atoms, 4×4×4 k-mesh): 7 to 14 s each on 4 vCPUs (AMD EPYC), summing to 63 s.", "Our DFT code, r²SCAN+rVV10 single point, 20 runs: from 11 s (20 atoms, 32 k-points) to 29 s (40 atoms, 16 k-points) on 16 vCPUs (AMD EPYC), summing to 7.1 min.", "Our DFT code, r²SCAN DFPT permittivity and Born charges with their ground state (10 atoms, 3×3×3 k-mesh, 4×4×4 k-mesh for the field's response in a reduced basis, 8×8×8 k-mesh for the sum of the electric susceptibility): 65 s on 4 vCPUs (AMD EPYC).", "phonopy, phonon spectrum and thermal properties from given force constants (10 atoms): 4 s on 4 vCPUs (AMD EPYC).", "phonopy, phonon density of states from given force constants (10 atoms): 4 s on 4 vCPUs (AMD EPYC).", "Together these used 2.1 vCPU-hours."]}}